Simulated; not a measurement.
{"material": "amorphous Zr₉₁Ta₉ oxide", "nominal_atomic_percent": {"O": 67.16, "Ta": 2.96, "Zr": 29.89}, "how_its_cells_were_made": "The learned potential PET-MAD-S 1.6 cooled 6 melts of about 99 atoms (starting temperature 3400 to 3800 K) at 75 to 750 K/ps, with its pressure corrected to DFT's, to 45% of their starting temperature, and then to 300 K in a few ps. VASP, in r²SCAN+rVV10 without spin, then relaxed each glass's atoms and volume at 0 K. Springs kept the hot anions from pairing. So fast a quench leaves more disorder than a real glass has, and the composition may really crystallise or unmix.", "cell": "Number 2 of 6. One cell's values scatter about the glass's.", "atoms_in_the_cell": {"O": 68, "Ta": 4, "Zr": 29}, "structure": {"method": "A learned potential's quench, last relaxed in r²SCAN+rVV10 by our DFT code.", "cubic_cell_side_angstrom": 10.701, "positions_angstrom": {"O": [[9.58, 2.11, 5.94], [10.63, 1.32, 3.68], [0.59, 6.79, 7.26], [6.71, 3.93, 1.99], [9.12, 2.61, 10.2], [9.26, 3.33, 2.18], [3.94, 3.26, 8.65], [6.25, 9.65, 1.96], [8.42, 8.93, 0.53], [1.41, 6.66, 4.56], [4.24, 6.05, 10.19], [1.88, 3.44, 10.67], [2.83, 4.55, 6.42], [8.37, 7.05, 8.97], [10.06, 5.46, 3.54], [2.02, 0.97, 10.24], [4.87, 0.63, 9.27], [8.37, 9.48, 3.85], [0.39, 8.73, 1.27], [2.32, 5.67, 8.82], [3.96, 10.65, 0.74], [5.33, 1.81, 6.66], [2.37, 8.64, 7.34], [2.2, 5.77, 2.28], [2.52, 9.55, 4.88], [1.4, 3.56, 3.66], [7.25, 0.2, 5.77], [5.29, 9.57, 7.35], [6.56, 6.59, 1.56], [8.42, 5.3, 0.25], [10.32, 0.79, 8.53], [8.19, 4.06, 4.54], [3.68, 2.8, 4.57], [9.2, 7.09, 2.04], [9.71, 7.69, 5.57], [7.57, 2.39, 7.81], [5.85, 8.44, 4.11], [10.33, 4.32, 8.92], [4.9, 6.95, 7.21], [6.38, 2.22, 4.12], [3.3, 2.13, 2.05], [3.81, 7.14, 4.68], [5.57, 4.6, 6.29], [5.76, 1.58, 1.24], [0.26, 8.83, 3.73], [3.03, 8.56, 2.19], [8.18, 0.79, 2.37], [10.29, 0.48, 0.52], [7.28, 7.54, 6.35], [6.7, 3.4, 10.18], [5.75, 8.83, 9.86], [7.48, 6.4, 4.03], [4.72, 5.0, 3.69], [4.58, 0.06, 3.74], [10.47, 8.65, 9.36], [7.34, 0.54, 10.09], [1.23, 2.63, 7.83], [6.32, 5.59, 8.95], [2.82, 8.86, 9.77], [10.58, 4.54, 5.81], [0.77, 6.48, 0.05], [2.9, 0.58, 7.55], [4.29, 4.02, 0.91], [1.54, 0.14, 2.39], [8.13, 4.78, 7.02], [7.95, 9.69, 8.01], [10.47, 10.05, 6.26], [1.75, 1.52, 5.64]], "Ta": [[5.75, 10.37, 0.29], [3.88, 8.96, 3.78], [0.21, 1.18, 6.73], [3.68, 9.8, 8.23]], "Zr": [[10.11, 10.41, 2.55], [8.23, 4.21, 9.02], [8.97, 5.85, 5.53], [3.7, 2.08, 10.67], [0.94, 4.74, 7.46], [6.53, 0.65, 7.89], [2.75, 5.09, 4.24], [1.42, 7.57, 8.9], [7.79, 2.31, 1.0], [0.38, 2.31, 9.82], [3.43, 2.44, 6.69], [10.11, 3.27, 4.09], [2.13, 1.61, 3.61], [5.94, 5.14, 0.29], [6.96, 3.19, 6.01], [4.35, 5.23, 8.15], [9.18, 10.21, 9.82], [0.58, 7.12, 2.68], [8.49, 9.25, 5.99], [8.31, 5.16, 2.44], [2.54, 5.27, 0.34], [4.96, 3.06, 2.87], [6.6, 7.68, 8.31], [1.03, 8.31, 5.65], [6.66, 0.25, 3.78], [2.0, 9.9, 0.75], [9.44, 7.18, 10.65], [7.37, 8.08, 2.57], [5.62, 6.54, 5.21]]}}, "density": {"method": "The volume that VASP's r²SCAN+rVV10 gave after the learned potential's quench.", "known_error": "It was 4% from the measured density (root mean square) in 45 oxide glasses and dense films.", "g_per_cm3": 6.04}, "thermal_conductivity": {"method": "Calculated by the harmonic theory of Allen and Feldman, in r²SCAN+rVV10 without spin, by our plane-wave PAW DFT code. That relaxed the cell's atoms again at its volume, to 0.003 eV/Å, and found its force constants by perturbation theory, at 500 eV and Γ. They were interpolated to 4×4×4 wavevectors, with the long-ranged forces of the Born charges. A mode's diffusivity sums its couplings to the others by the heat flux, and we gave that sum's delta function a Gaussian's standard deviation of 1.1 meV, which is four spacings of the lower half of the modes. The modes have Bose–Einstein statistics, and the structure is frozen at every temperature. Anharmonicity, the long free paths of sound waves, any electrons' heat and a film's interfaces are left out.", "known_error": "It usually reads low, and it failed its check on films. For about 55 bulk oxide glasses at room temperature, it gave a median 0.8 of the measured value, and 0.65 to 1.1 for eight in ten. About a quarter of those were measured as diffusivities, which we multiplied by our own heat capacities. For 19 oxide and nitride films the median was 0.8 too, but that range was 0.5 to 1.6, and it predicted the changes between one laboratory's films no better than assuming none. In–Zn and In–Ga–Zn oxides read 0.45 to 0.75, and no oxide of Hf or Zr could be checked. Other temperatures are nearly unchecked, and the cold values can be much lower still, as Si₃N₄'s was at 100 K.", "at_300_k_w_per_m_k": 1.05, "along_x_y_and_z_at_300_k_w_per_m_k": [1.06, 1.04, 1.04], "by_temperature_w_per_m_k": {"100 K": 0.489, "150 K": 0.705, "200 K": 0.861, "250 K": 0.97, "300 K": 1.05, "400 K": 1.14, "500 K": 1.19, "600 K": 1.22}}, "dielectric_response": {"method": "Perturbation theory in r²SCAN+rVV10 by our DFT code, on a shifted 2×2×2 mesh, with the ions' part from the harmonic modes at Γ. One soft mode can dominate that part in a cell.", "known_error": "These weren't themselves checked against measurements. In 356 oxide cells both constants were a median 2% above those of a method in VASP, whose static constant erred by about 25% against measured oxides. That one was 1.6 to 1.8 times too high for five of nine films with much La or Zr, and only 0.4 to 0.6 of the four highest measured constants, those of Nb₂O₅, SrTa₂O₆, LaLuO₃ and a bismuth borate.", "electronic_dielectric_constant": 4.83, "static_dielectric_constant": 26.4, "mean_born_charges_e": {"O": -2.58, "Ta": 5.63, "Zr": 5.27}}, "notes_on_the_results": {"remarks": ["2 of the 6 melts showed Bragg peaks at first, and ended amorphous only when cooled again, faster."]}, "run_times": ["r²SCAN+rVV10 relaxation, perturbation theory with a field and Allen–Feldman sums in our DFT code (101 atoms): 597 s on 16 vCPUs (AMD EPYC)."]}